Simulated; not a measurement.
{"formula": "FeSn2O2Cl2", "space_group": "C2/m", "property": "electric field gradients and quadrupole couplings", "method": {"name": "r²SCAN+U+rVV10 (U = 2.5 eV on Fe)", "program": "dft", "known_error": "In our tests on 74 crystals, none a known magnet or with a U, 83 quadrupole couplings lay typically 10% from the measured ones, but small ones can be far off, and in four salts with nearly degenerate d orbitals Fe's Mössbauer splittings were mostly 1.6 to 3 times too large."}, "notes": ["The gradients are for atoms at rest. Vzz is the tensor's principal value of largest size. A coupling is the size of eQVzz/h, for the isotope's tabulated quadrupole moment Q (Stone, IAEA, INDC(NDS)-0833, 2021).", "Spin–orbit coupling is left out, which can move the gradients at and beside Sn. In our tests it moved some heavy elements' by next to nothing, and Bi's in Bi₂Se₃ by over half.", "The gradients are those of the magnetic state, whose order, uneven filling of the orbitals or slight distortion can give a site a gradient or an asymmetry that the structure's symmetry forbids. Where it makes a site's atoms differ, the largest is given. An NQR line leaves out the hyperfine field of that order, which would split it.", "The remaining notes are on the crystal's structure and ground state.", "In our tests on oxides, the gap in r²SCAN with a U missed measured ones by 0.5 eV on average, and was about as often too wide as too narrow.", "r²SCAN+U+rVV10 can choose the wrong magnetic order, or give one to a crystal that really has none."], "caution": "The crystal's structure or ground state is in some doubt; see the notes after the results.", "values": {"sites": {"Fe": {"Vzz_1e21_V_per_m2": 10.9, "asymmetry": 0.07}, "Sn": {"Vzz_1e21_V_per_m2": -21.9, "asymmetry": 0.56}, "O": {"Vzz_1e21_V_per_m2": -1.74, "asymmetry": 0.44, "isotope": "17O", "quadrupole_coupling_size_MHz": 1.08, "highest_NQR_line_MHz": 0.312}, "Cl": {"Vzz_1e21_V_per_m2": 1.68, "asymmetry": 0.45, "Vzz_axis": "at 65° to its shortest bond (to Fe)", "isotope": "35Cl", "quadrupole_coupling_size_MHz": 3.33, "highest_NQR_line_MHz": 1.72}}}, "structure": {"cell": {"a": 11.759, "b": 3.591, "c": 7.802, "beta": 124.32}, "sites": [["Fe", "2a", 0, 0, 0], ["Sn", "4i", 0.1844, 0, 0.7697], ["O", "4i", 0.1902, 0, 0.057], ["Cl", "4i", 0.4229, 0, 0.7256]], "relaxed_in": "r²SCAN+U+rVV10 (U = 2.5 eV on Fe)", "starting_structure": "a calculated one from the Alexandria database"}, "ground_state": {"method": "r²SCAN+U+rVV10", "program": "dft", "energy_above_hull_meV_per_atom": 0, "magnetic_order": "antiferromagnetic"}, "notes_on_the_results": {"notes": ["By Löwdin's projections, Cl's p orbital along the axis of Vzz holds 1.82 electrons, and the two across it 1.87 each on average. These counts move charge from anions to cations, so they compare only between sites with like neighbours, and to about 0.03 electron. In our tests an imbalance of under 0.2 electron followed the gradient poorly.", "The remaining notes are on the crystal's structure and ground state.", "The electrons with a U may settle in several states, and this is the lowest that a search found in this cell."]}, "run_times": {"this_property": ["r²SCAN+U+rVV10 single point with electric field gradients (14 atoms, 144 k-points, spin-polarised): 14 s on 16 vCPUs (AMD EPYC).", "r²SCAN+U+rVV10 single point (14 atoms, 144 k-points, spin-polarised): 26 s on 16 vCPUs (Intel Xeon).", "Together these used 11 vCPU-minutes."]}}